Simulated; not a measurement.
{"series": "Wet etching by HF, with no further water molecules: MO₂(OH)–OMO₂OH", "what_changes": "the element M", "about": "These values are gathered from the members' own records, and the series may have further members that aren't given here. A pair of members is compared in the methods that have both. The methods disagree on it if two put it in opposite orders, each by more than any stated margin, and it's otherwise too close to tell if one is within that margin. Signs are counted likewise. A percentage is null where the mean size is within the margin. Agreement between methods doesn't show that they're right.", "quantities": [{"quantity": "the free-energy barrier at 25 °C, in kJ/mol, as the largest rise from the separate reactants, their complex or an intermediate", "methods_and_checks": ["Each cluster is a free molecule, whose name gives the bond that breaks after a dash, or as atoms 1 and 2 of its SMILES, and one step's rate isn't a film's etch rate. The functionals' values are def2-TZVPD single points by PySCF 2.15.1, in SMD water unless another continuum is named, on B3LYP-D4's structures, which a learned potential proposed, and with B3LYP-D4's vibrations. Any CCSD(T) is Psi4 1.11's DLPNO, with MP2's correction to the basis limit and ωB97M-V's solvation. The separate reactants are the cluster alone, and the etchant with its waters, each at 1 mol/L but for water, which is pure. Every method's barrier is along the path whose top is the lowest found by ωB97M-V, though it may start from a minimum beside that path, and every method's highest free energy is on that same path, which needn't be the lowest by the other methods. These calculations missed their check against measurements. ωB97M-V's barriers are 13 kJ/mol (17%) off on average for molecules in water, and order 49 of 53 clearly different pairs rightly, but its differences are about as far off as the measured ones are large. Against films' etch rates it's 27 kJ/mol (30%) off for Si, Ge and their compounds, and 44 (54%) too low for metals' oxides. It orders only 24 of 35 clear pairs of films rightly, and wrongly makes nitride faster than silica in dilute HF, and Ge slower than Si in H₂O₂.", "A metal starts with at most four neighbours here, fewer than it has in many solids, and so may react far more easily than its film. Its levels include its uptake of water, which is taken to be fast, so they aren't like for like with a nonmetal's. It can take up only the case's own few waters, which it shares with any second metal, so it may still have too few."], "members": [{"member": "MoO₂(OH)–OMoO₂OH", "note": "Binding first.", "ωB97M-V": 41.6, "PBE0-D3(BJ)": 40.9, "r²SCAN-D4": 35.5, "LC-ωPBE-D3(BJ)": 42.3, "ωB97M-V in C-PCM": 48.3}, {"member": "WO₂(OH)–OWO₂OH", "note": "Binding first.", "ωB97M-V": 42.8, "PBE0-D3(BJ)": 43.5, "r²SCAN-D4": 43.9, "LC-ωPBE-D3(BJ)": 46.5, "ωB97M-V in C-PCM": 51.2}], "agreement": {"margin": 4.0, "all methods": {"on_each_member's_sign": {"agree": 2, "disagree": 0}, "on_each_pair's_order": {"agree": 0, "disagree": 0, "too_close_to_tell": 1}}, "PBE0-D3(BJ) against ωB97M-V": {"on_each_member's_sign": {"agree": 2, "disagree": 0}, "on_each_pair's_order": {"agree": 0, "disagree": 0, "too_close_to_tell": 1}, "mean_difference": 0.0, "mean_absolute_difference_as_percent_of_the_mean_size": 1.7, "mean_absolute_difference_in_changes_between_members_as_percent_of_their_mean_size": null}, "r²SCAN-D4 against ωB97M-V": {"on_each_member's_sign": {"agree": 2, "disagree": 0}, "on_each_pair's_order": {"agree": 0, "disagree": 0, "too_close_to_tell": 1}, "mean_difference": -2.5, "mean_absolute_difference_as_percent_of_the_mean_size": 8.5, "mean_absolute_difference_in_changes_between_members_as_percent_of_their_mean_size": null}, "LC-ωPBE-D3(BJ) against ωB97M-V": {"on_each_member's_sign": {"agree": 2, "disagree": 0}, "on_each_pair's_order": {"agree": 0, "disagree": 0, "too_close_to_tell": 1}, "mean_difference": 2.2, "mean_absolute_difference_as_percent_of_the_mean_size": 5.2, "mean_absolute_difference_in_changes_between_members_as_percent_of_their_mean_size": null}, "ωB97M-V in C-PCM against ωB97M-V": {"on_each_member's_sign": {"agree": 2, "disagree": 0}, "on_each_pair's_order": {"agree": 0, "disagree": 0, "too_close_to_tell": 1}, "mean_difference": 7.55, "mean_absolute_difference_as_percent_of_the_mean_size": 17.9, "mean_absolute_difference_in_changes_between_members_as_percent_of_their_mean_size": null}}}, {"quantity": "the path's highest free energy above the separate reactants at 25 °C, in kJ/mol", "methods_and_checks": ["Each cluster is a free molecule, whose name gives the bond that breaks after a dash, or as atoms 1 and 2 of its SMILES, and one step's rate isn't a film's etch rate. The functionals' values are def2-TZVPD single points by PySCF 2.15.1, in SMD water unless another continuum is named, on B3LYP-D4's structures, which a learned potential proposed, and with B3LYP-D4's vibrations. Any CCSD(T) is Psi4 1.11's DLPNO, with MP2's correction to the basis limit and ωB97M-V's solvation. The separate reactants are the cluster alone, and the etchant with its waters, each at 1 mol/L but for water, which is pure. Every method's barrier is along the path whose top is the lowest found by ωB97M-V, though it may start from a minimum beside that path, and every method's highest free energy is on that same path, which needn't be the lowest by the other methods. These calculations missed their check against measurements. ωB97M-V's barriers are 13 kJ/mol (17%) off on average for molecules in water, and order 49 of 53 clearly different pairs rightly, but its differences are about as far off as the measured ones are large. Against films' etch rates it's 27 kJ/mol (30%) off for Si, Ge and their compounds, and 44 (54%) too low for metals' oxides. It orders only 24 of 35 clear pairs of films rightly, and wrongly makes nitride faster than silica in dilute HF, and Ge slower than Si in H₂O₂.", "A metal starts with at most four neighbours here, fewer than it has in many solids, and so may react far more easily than its film. Its levels include its uptake of water, which is taken to be fast, so they aren't like for like with a nonmetal's. It can take up only the case's own few waters, which it shares with any second metal, so it may still have too few."], "members": [{"member": "MoO₂(OH)–OMoO₂OH", "ωB97M-V": 41.6, "PBE0-D3(BJ)": 40.9, "r²SCAN-D4": 24.2, "LC-ωPBE-D3(BJ)": 42.3, "ωB97M-V in C-PCM": 37.9}, {"member": "WO₂(OH)–OWO₂OH", "ωB97M-V": 21.9, "PBE0-D3(BJ)": 21.3, "r²SCAN-D4": 6.6, "LC-ωPBE-D3(BJ)": 21.8, "ωB97M-V in C-PCM": 19.3}], "agreement": {"margin": 4.0, "all methods": {"on_each_member's_sign": {"agree": 2, "disagree": 0}, "on_each_pair's_order": {"agree": 1, "disagree": 0}}, "PBE0-D3(BJ) against ωB97M-V": {"on_each_member's_sign": {"agree": 2, "disagree": 0}, "on_each_pair's_order": {"agree": 1, "disagree": 0}, "mean_difference": -0.65, "mean_absolute_difference_as_percent_of_the_mean_size": 2.0, "mean_absolute_difference_in_changes_between_members_as_percent_of_their_mean_size": 0.5}, "r²SCAN-D4 against ωB97M-V": {"on_each_member's_sign": {"agree": 2, "disagree": 0}, "on_each_pair's_order": {"agree": 1, "disagree": 0}, "mean_difference": -16.4, "mean_absolute_difference_as_percent_of_the_mean_size": 51.5, "mean_absolute_difference_in_changes_between_members_as_percent_of_their_mean_size": 10.7}, "LC-ωPBE-D3(BJ) against ωB97M-V": {"on_each_member's_sign": {"agree": 2, "disagree": 0}, "on_each_pair's_order": {"agree": 1, "disagree": 0}, "mean_difference": 0.3, "mean_absolute_difference_as_percent_of_the_mean_size": 1.3, "mean_absolute_difference_in_changes_between_members_as_percent_of_their_mean_size": 4.1}, "ωB97M-V in C-PCM against ωB97M-V": {"on_each_member's_sign": {"agree": 2, "disagree": 0}, "on_each_pair's_order": {"agree": 1, "disagree": 0}, "mean_difference": -3.15, "mean_absolute_difference_as_percent_of_the_mean_size": 9.9, "mean_absolute_difference_in_changes_between_members_as_percent_of_their_mean_size": 5.6}}}, {"quantity": "the free energy of the whole reaction with the neutral reagent, between separate molecules with no explicit water at 25 °C, in kJ/mol", "methods_and_checks": ["Each cluster is a free molecule, whose name gives the bond that breaks after a dash, or as atoms 1 and 2 of its SMILES, and one step's rate isn't a film's etch rate. The functionals' values are def2-TZVPD single points by PySCF 2.15.1, in SMD water unless another continuum is named, on B3LYP-D4's structures, which a learned potential proposed, and with B3LYP-D4's vibrations. Any CCSD(T) is Psi4 1.11's DLPNO, with MP2's correction to the basis limit and ωB97M-V's solvation. The separate reactants are the cluster alone, and the etchant with its waters, each at 1 mol/L but for water, which is pure.", "Against eight measured equilibria, ωB97M-V's net reactions are 28 kJ/mol (109%) too favourable for the four in which HF replaces a borate's OH, and 6 (47%) off on average for the rest.", "Against the NBS tables (Wagman et al., J. Phys. Chem. Ref. Data 11, Suppl. 2, 1982), ωB97M-V in SMD hydrates a lone HF 14 kJ/mol (43%) too weakly, and a water 4 kJ/mol (16%) too strongly, which by itself makes the side with HF too high."], "members": [{"member": "MoO₂(OH)–OMoO₂OH", "ωB97M-V": -15.1, "PBE0-D3(BJ)": -8.4, "r²SCAN-D4": -15.9, "LC-ωPBE-D3(BJ)": -12.6, "CCSD(T)": 0.5, "ωB97M-V in C-PCM": -13.3}, {"member": "WO₂(OH)–OWO₂OH", "ωB97M-V": -12.1, "PBE0-D3(BJ)": -7.8, "r²SCAN-D4": -14.9, "LC-ωPBE-D3(BJ)": -10.4, "CCSD(T)": 1.3, "ωB97M-V in C-PCM": -11.5}], "agreement": {"margin": 4.0, "all methods": {"on_each_member's_sign": {"agree": 0, "disagree": 0, "too_close_to_tell": 2}, "on_each_pair's_order": {"agree": 0, "disagree": 0, "too_close_to_tell": 1}}, "PBE0-D3(BJ) against ωB97M-V": {"on_each_member's_sign": {"agree": 2, "disagree": 0}, "on_each_pair's_order": {"agree": 0, "disagree": 0, "too_close_to_tell": 1}, "mean_difference": 5.5, "mean_absolute_difference_as_percent_of_the_mean_size": 40.4, "mean_absolute_difference_in_changes_between_members_as_percent_of_their_mean_size": null}, "r²SCAN-D4 against ωB97M-V": {"on_each_member's_sign": {"agree": 2, "disagree": 0}, "on_each_pair's_order": {"agree": 0, "disagree": 0, "too_close_to_tell": 1}, "mean_difference": -1.8, "mean_absolute_difference_as_percent_of_the_mean_size": 13.2, "mean_absolute_difference_in_changes_between_members_as_percent_of_their_mean_size": null}, "LC-ωPBE-D3(BJ) against ωB97M-V": {"on_each_member's_sign": {"agree": 2, "disagree": 0}, "on_each_pair's_order": {"agree": 0, "disagree": 0, "too_close_to_tell": 1}, "mean_difference": 2.1, "mean_absolute_difference_as_percent_of_the_mean_size": 15.4, "mean_absolute_difference_in_changes_between_members_as_percent_of_their_mean_size": null}, "CCSD(T) against ωB97M-V": {"on_each_member's_sign": {"agree": 0, "disagree": 0, "too_close_to_tell": 2}, "on_each_pair's_order": {"agree": 0, "disagree": 0, "too_close_to_tell": 1}, "mean_difference": 14.5, "mean_absolute_difference_as_percent_of_the_mean_size": 106.6, "mean_absolute_difference_in_changes_between_members_as_percent_of_their_mean_size": null}, "ωB97M-V in C-PCM against ωB97M-V": {"on_each_member's_sign": {"agree": 2, "disagree": 0}, "on_each_pair's_order": {"agree": 0, "disagree": 0, "too_close_to_tell": 1}, "mean_difference": 1.2, "mean_absolute_difference_as_percent_of_the_mean_size": 8.8, "mean_absolute_difference_in_changes_between_members_as_percent_of_their_mean_size": null}}}]}